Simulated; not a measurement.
{"formula": "NaBiSi2O6", "space_group": "C2/c", "property": "Bader charges", "method": {"name": "r²SCAN, with Bader's analysis of the density", "program": "our DFT code", "known_error": "In our tests on over 100 crystals, our DFT code's and VASP's mean charges of an element differed by 0.01 e in the median, and by about 0.3 e at most, in perchlorates, where our DFT code's match a calculation with all the electrons."}, "notes": ["Sites are numbered by element in the order of the structure's list, and are given only where an element's atoms differ by 0.05 e or more.", "A Bader charge is not an oxidation state: in a salt it's usually smaller, and in an alloy it also counts how the atoms share the space.", "Our own script averages the atoms' charges, and gives any maximum of the density on a bond between two like atoms of a non-metal or metalloid to those atoms.", "The values leave out spin–orbit coupling.", "The remaining notes are on the crystal's structure and ground state.", "With spin–orbit coupling a gap in r²SCAN is usually too narrow, so it needn't be nearer the real one than the gap without."], "structure": {"cell": {"a": 10.293, "b": 9.545, "c": 5.282, "beta": 103.63}, "sites": [["Na", "4e", 0, 0.0895, 0.25], ["Bi", "4e", 0, 0.7136, 0.25], ["Si", "8f", 0.2211, 0.4072, 0.2565], ["O", "8f", 0.1179, 0.1133, 0.67], ["O", "8f", 0.1351, 0.2693, 0.1655], ["O", "8f", 0.1792, 0.4772, 0.5136]], "relaxed_in": "r²SCAN", "starting_structure": "a calculated one from the Alexandria database"}, "values": {"mean_charges_e": {"Na": 0.88, "Bi": 2.03, "Si": 3.32, "O": -1.59}, "charges_of_unlike_sites_e": {"O1": -1.52, "O2": -1.56, "O3": -1.69}, "mean_basin_volumes_Å3": {"Na": 7.5, "Bi": 18.9, "Si": 2.8, "O": 15.7}}, "ground_state": {"method": "r²SCAN", "program": "our DFT code", "energy_above_hull_meV_per_atom": 20, "magnetic_order": "none"}, "notes_on_the_results": {"notes": ["The remaining notes are on the crystal's structure and ground state.", "Without spin–orbit coupling, a wide gap in r²SCAN of an oxide of Bi is typically within about 10% of the measured edge of absorption."]}, "run_times": {"this_property": ["Our DFT code, r²SCAN single point with Bader charges (20 atoms, 144 k-points): 14 s on 16 vCPUs (Intel Xeon)."]}}